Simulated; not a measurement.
{"formula": "AlSb", "space_group": "F-43m", "property": "a dopant's or impurity's charge states, levels and formation energy", "of": {"defect": "As on Sb's site"}, "series": ["Guests on Sb's site in AlSb (F-43m)", "As on Sb's site in different crystals"], "results": {"r²SCAN+rVV10": {"method": {"name": "r²SCAN+rVV10 supercell at one k-point, searched from several starting structures in PBEsol, corrected for its size, and set against HSE06's band edges, with the energies of the states that are stable or nearly so from a larger supercell of 128 atoms at four k-points", "program": "VASP 6.6.1 for the supercells and the alignment of the band edges, and our DFT code for the host's permittivities, gap in HSE06 and competing phases, with our own scripts for the search, the relaxations and the size correction", "known_error": "As it's run here, against 16 measured levels of s and p elements on a site (12 in Si or Ge), this method was 0.09 eV off on average, or 7% of the gap (34% at worst), where guessing mid-gap is 31% off. That passed our mark. It gave no value for 2 more. The tests of the method as it's run here weren't blind: the calculation, and our rules for which values count, were refined after results on those cases had been seen, though nothing was fitted to them. Formation energies were checked only for 8 interstitial 3d metals in Si, and were 0.43 eV (16%) from measured ones on average, and mostly too low.", "formation_energies": "They are VASP's, all raised by 0.04 eV, which is our DFT code's difference from it on single points at a charge of 0, each with its own elements. That is because VASP's PAW files here are lighter."}, "values": {"host_band_gap_in_HSE06_eV": 1.76, "stable_charges": [0], "transition_levels": [], "formation_energy_with_fermi_level_at_valence_band_top_eV": {"0": 0.21, "-1": 2.33}, "formation_energy_with_fermi_level_in_mid_gap_eV": 0.21, "growth_for_these_energies": {"favours_the_defect": "most", "chemical_potentials_from_elements_at_0_K_eV": {"As": -0.74, "Sb": 0.0}, "in_equilibrium_with": ["solid AlAs from the Materials Project"]}}, "bader_charges": {"method": "Bader's partition of r²SCAN+rVV10's density in our DFT code, on VASP's structures and spins, in units of e. They are usually much smaller than formal charges.", "by_the_cell's_charge": {"0": {"guest": -2.02, "atom_that_it_replaces": -1.84, "nearest_neighbours": [{"element": "Al", "count": 4, "mean_charge": 1.87, "in_the_perfect_crystal": 1.84}]}}}, "second_code": {"method": "Our DFT code repeated the stable states in r²SCAN+rVV10 as single points on VASP's structures and spins, with its own PAW files and its own energies of the elements. It then searched each for a lower electronic state, with the spin free and the atoms held. The structures, the band edges, any change in a larger supercell and any hydrogen-like estimate are taken from the first calculation, so those aren't checked.", "formation_energy_from_the_elements_in_mid_gap": {"VASP_eV": -0.57, "dft_eV": -0.53, "difference_as_percent": 7.4}, "search_by_charge": {"0": "It found no state more than 0.05 eV lower."}}}, "HSE06": {"method": {"name": "HSE06 supercell at one k-point, with the atoms relaxed from where r²SCAN+rVV10 left them after a search in PBEsol, and corrected for its size, with r²SCAN+rVV10's changes of energy in a larger supercell of 128 atoms at four k-points", "program": "Our DFT code, after the semilocal runs in VASP 6.6.1, with our own scripts for the search, the relaxations and the size correction", "known_error": "As it's run here, against 18 measured levels of s and p elements on a site (13 in Si or Ge), this method was 0.08 eV off on average, or 9% of the gap (36% at worst), and mostly too high, where guessing mid-gap is 32% off. That passed our mark. The tests of the method as it's run here weren't blind: the calculation, and our rules for which values count, were refined after results on those cases had been seen, though nothing was fitted to them."}, "values": {"host_band_gap_eV": 1.76, "stable_charges": [0], "transition_levels": []}}, "DD-RSH-CAM": {"method": {"name": "DD-RSH-CAM supercell at one k-point, with the atoms relaxed from where r²SCAN+rVV10 left them after a search in PBEsol, and corrected for its size, with r²SCAN+rVV10's changes of energy in a larger supercell of 128 atoms at four k-points", "program": "Our DFT code, after the semilocal runs in VASP 6.6.1, with our own scripts for the search, the relaxations and the size correction", "known_error": "As it's run here, against 16 measured levels of s and p elements on a site (13 in Si or Ge), this method was 0.10 eV off on average, or 10% of the gap (42% at worst), and mostly too high, where guessing mid-gap is 31% off. That passed our mark. It gave no value for 2 more. The tests of the method as it's run here weren't blind: the calculation, and our rules for which values count, were refined after results on those cases had been seen, though nothing was fitted to them."}, "values": {"host_band_gap_eV": 1.79, "stable_charges": [0], "transition_levels": []}}}, "agreement": "The functionals r²SCAN+rVV10, HSE06 and DD-RSH-CAM agree that this defect stays neutral, with no donor or acceptor level. These results aren't independent: the hybrids start from r²SCAN+rVV10's structures and spins, or from each other's, and try no other charge, and r²SCAN+rVV10 takes HSE06's band edges.", "formation_energy_from_the_elements_in_mid_gap": {"about": "The guest comes from its element at 0 K, and any atom that it replaces returns to its own, so no compound limits their chemical potentials. The Fermi level is in the middle of HSE06's gap, and each method has its own lowest charge there. The elements have r²SCAN's structures and magnetic orders in each method, but for weak moments and moves worth under 0.05 eV, and any change that r²SCAN found in a larger supercell is added in each. Unless it's noted otherwise, the r²SCAN and rev-vdW-DF2 values are VASP's, shifted by our DFT code's difference from it on single points in r²SCAN. The HSE06 value comes from the same code and supercells as its levels, with no dispersion forces. The rev-vdW-DF2 value comes from single points in VASP on r²SCAN's structures and spins, at each charge within 0.5 eV of the lowest in r²SCAN. HSE06's and rev-vdW-DF2's formation energies haven't been checked against measurements.", "r²SCAN+rVV10": {"program": "VASP, shifted towards our DFT code", "charge": 0, "energy_eV": -0.53}, "HSE06": {"program": "our DFT code", "charge": 0, "energy_eV": -0.47, "by_charge_with_fermi_level_at_valence_band_top_eV": {"0": -0.47}}, "rev-vdW-DF2": {"program": "VASP, shifted towards our DFT code", "charge": 0, "energy_eV": -0.6}, "agreement": {"on_the_sign": "they agree", "spread_eV": 0.13, "spread_as_percent_of_the_mean_size": 24}}, "explaining_quantities": {"about": "These are for the first supercell, and the charges that came out stable, except those whose energy is only an estimate. Each functional relaxes from the last one's structure, and stops once it's predicted to gain under 8 meV more (16 in r²SCAN, after its first step), so distances may be a few hundredths of an Å off its own minimum, or still the last one's. One k-point can split bonds that should be equal, by as much as 6% for a soft centre in a narrow gap, and so a splitting of that size doesn't show a real distortion. A guest's move off its site may be false too. Orbitals are Kohn–Sham ones at the supercell's one k-point, which misses the band edges, and count from that functional's own valence-band top with no correction for the cell's charge, so they aren't transition levels. The nearest atoms needn't all be bonded.", "host_band_edges_on_r²SCAN+rVV10's_structure_with_the_mean_potentials_aligned": {"r²SCAN+rVV10": {"valence_band_top_eV": 0.0, "conduction_band_bottom_eV": 1.42}, "HSE06": {"valence_band_top_eV": -0.26, "conduction_band_bottom_eV": 1.49}}, "host_static_permittivity_in_r²SCAN_principal_values": [11.5, 11.5, 11.5], "r²SCAN+rVV10": {"moments_and_shares": "within VASP's atomic spheres", "nearest_atoms_of_the_replaced_atom_Å": {"Al": [2.67, 2.67, 2.67, 2.67]}, "by_charge": {"0": {"no_atom_moved_in_this_functional": true, "nearest_atoms_Å": {"Al": [2.52, 2.52, 2.53, 2.53]}, "guest_off_its_site_Å": 0.0, "largest_move_of_a_host_atom_Å": 0.14, "the_cell's_moment_μB": 0, "highest_filled_orbital": {"eV": -0.1, "percent_on_the_guest": 2}, "lowest_empty_orbital": {"eV": 1.73, "percent_on_the_guest": 5}}}}, "HSE06": {"moments_and_shares": "Hirshfeld's and Voronoi's, in our DFT code", "nearest_atoms_of_the_replaced_atom_Å": {"Al": [2.67, 2.67, 2.67, 2.67]}, "by_charge": {"0": {"no_atom_moved_in_this_functional": true, "nearest_atoms_Å": {"Al": [2.52, 2.52, 2.53, 2.53]}, "guest_off_its_site_Å": 0.0, "largest_move_of_a_host_atom_Å": 0.14, "the_cell's_moment_μB": 0, "highest_filled_orbital": {"eV": -0.15, "percent_on_the_guest": 1}, "lowest_empty_orbital": {"eV": 2.08, "percent_on_the_guest": 3}}}}, "DD-RSH-CAM": {"moments_and_shares": "Hirshfeld's and Voronoi's, in our DFT code", "nearest_atoms_of_the_replaced_atom_Å": {"Al": [2.67, 2.67, 2.67, 2.67]}, "by_charge": {"0": {"no_atom_moved_in_this_functional": true, "nearest_atoms_Å": {"Al": [2.52, 2.52, 2.53, 2.53]}, "guest_off_its_site_Å": 0.0, "largest_move_of_a_host_atom_Å": 0.14, "the_cell's_moment_μB": 0, "highest_filled_orbital": {"eV": -0.15, "percent_on_the_guest": 1}, "lowest_empty_orbital": {"eV": 2.11, "percent_on_the_guest": 3}}}}}, "structure": {"host": {"relaxed_in": "r²SCAN+rVV10", "relaxed_by": "our DFT code", "cell": {"a": 6.158}, "sites": [["Al", "4a", 0, 0, 0], ["Sb", "4c", 0.25, 0.25, 0.25]], "starting_structure": "a measured one from the Crystallography Open Database"}, "defect_in_r²SCAN+rVV10": {"supercell_vectors_Å": [[9.237, 0.0, -9.237], [0.0, 9.237, -9.237], [9.237, 9.237, 0.0]], "the_16_nearest_atoms_from_the_guest_by_charge_Å": {"0": [["Al", 1.46, 1.45, -1.46], ["Al", -1.46, 1.45, 1.46], ["Al", -1.45, -1.46, -1.46], ["Al", 1.46, -1.46, 1.46], ["Sb", 0.0, 3.06, 3.06], ["Sb", -3.06, 3.06, 0.0], ["Sb", -3.06, -0.01, -3.06], ["Sb", 0.0, -3.06, 3.06], ["Sb", -3.06, 0.0, 3.06], ["Sb", 3.06, 3.06, -0.01], ["Sb", -3.06, -3.06, 0.0], ["Sb", 0.01, 3.06, -3.06], ["Sb", 3.06, -0.01, 3.06], ["Sb", 3.06, 0.0, -3.06], ["Sb", 3.06, -3.06, 0.0], ["Sb", 0.0, -3.06, -3.06]]}}}, "notes": {"on all the methods": ["Charges from +2 to −2 were calculated, in a supercell of 54 atoms whose images lie 13.1 Å apart. There, at one mean-value k-point, away from Γ, VASP relaxed 22 defect structures with PBEsol, and then, with r²SCAN+rVV10, the best at each charge that the defect held. A relaxation stops, often at its first step in the second functional, once it is predicted to gain under 4 meV more in the first or 8 meV in the second (16 after its first step), and that gain is counted. One that runs out of steps may have up to 50 meV left. The size correction (after Kumagai and Oba) uses a static permittivity of 11.5. Of the structures in PBEsol, 8 began from random distortions, at charges of 0 and −1. Where PBEsol left other forms near the best there, the lowest few were relaxed in r²SCAN+rVV10 too. That stage found no clearly lower state that is counted.", "At a charge of 0, it has 4 Al at 2.53 Å, where Sb had 4 Al at 2.67 Å.", "An electron that might trap itself beside it wasn't sought.", "Only the nearest neighbours are listed, so longer bonds may be left out.", "Every value leaves out spin–orbit coupling, which in r²SCAN+rVV10 narrows the host's gap by 0.21 eV (14%).", "The host was relaxed with its symmetry kept. On a coarser k-mesh that both codes took, VASP's gap with the supercell's PAW files differs from our DFT code's in HSE06 by +0.052 eV (+3.0%), and in DD-RSH-CAM by +0.204 eV (+11.4%). The conduction-band bottom is set by our DFT code's gap, so depths below it from VASP's cells would change by as much against VASP's own.", "DD-RSH-CAM's share of exact exchange comes from the electronic permittivity in r²SCAN, and wasn't made self-consistent. Fitted to the screening in the random-phase approximation on r²SCAN's bands, its inverse range is 1.14 Å⁻¹.", "The search can still miss a lower structure. In 91 settled defects of a random sample, twelve further random starting structures at each charge that they held lowered the least energy at some Fermi level by over 0.1 eV in 11, in r²SCAN's first supercell. The median of those falls was 0.4 eV (17% of the gap), and the largest 1.9 eV. Counting unstable charges too, 27 of 424 states fell by over 0.1 eV. This record's values include no such further random structures.", "To scale any error here, 0.1 eV is 5.7% of this crystal's gap in HSE06. The tests and other runs of ours that the methods' notes cite mostly used earlier builds of the programs."], "on r²SCAN+rVV10": ["Aligned by the mean electrostatic potential, HSE06's valence-band top lies 0.26 eV below r²SCAN+rVV10's, and its conduction-band bottom 0.07 eV above r²SCAN+rVV10's, whose gap is 1.42 eV with the supercell's settings. Unless it is said below, a deep level stays put while those edges move, so its depth changes by that edge's shift.", "With r²SCAN+rVV10, VASP also relaxed the states that are stable or nearly so in a larger supercell, of 128 atoms whose images lie 17.4 Å apart, and corrected them likewise. That changed their energies by −0.03 eV at 0. In that cell they and the perfect crystal were last relaxed with four k-points in place of one, which by itself changed their energies by up to 0.01 eV. The results include those changes, while the structures are the first cell's. Any other charge takes the change of the nearest one that was repeated. Counting from the valence-band top, the first cell alone gave no level in the gap.", "The defect is neutral at every Fermi level, with no level in the gap. No negative state was found to be stable in the gap (though the crossing (0/−1) lies only 0.37 eV inside the conduction band).", "At a charge of −1, where it isn't stable, the last carriers may be the band's own, which only so small a cell holds near the defect.", "The chemical potentials rest on energies at 0 K in r²SCAN+rVV10, by our DFT code, of the elements, the host and any competing phases, each relaxed within its symmetry and searched for lower magnetic states in small cells. Those phases were picked from lists of known and predicted crystals by earlier calculations and learned potentials' estimates, so one may have been missed. Unmeasured cells that seem to be only the host with a little of the guest weren't counted.", "The formation energy depends only on the difference between the two chemical potentials, and other pairs may give the same."], "on HSE06": ["Our DFT code then relaxed the perfect cell and two of the defect's structures in HSE06, on the same lattice but without dispersion forces. The perfect cell's atoms hardly moved. The valence-band top is the perfect cell's highest level, moved by HSE06's step from its k-point to the true top, and the gap of 1.8 eV is HSE06's by our DFT code.", "At each structure's end our DFT code searched for a lower electronic state, with the net spin free. The atoms were held in that search, so it can miss a state that is lower only once they have moved. For the states that count it found none more than 0.03 eV lower.", "With r²SCAN+rVV10, VASP also relaxed the states that are stable or nearly so in a larger supercell, of 128 atoms whose images lie 17.4 Å apart, and corrected them likewise. That changed their energies by −0.03 eV at 0. In that cell they and the perfect crystal were last relaxed with four k-points in place of one, which by itself changed their energies by up to 0.01 eV. HSE06 wasn't run in that cell, and its energies at those charges are given the same changes. Any other charge takes the change of the nearest one that was repeated.", "The defect is neutral at every Fermi level, with no level found in the gap. No positive state was found to be stable in the gap. No negative state was found to be stable in the gap (though the crossing (0/−1) lies only 0.31 eV inside the conduction band).", "Counting from the valence-band top, the study from r²SCAN+rVV10's energies, in the same gap, has no level in the gap.", "The defect's own relaxation in HSE06 gained 0.00 eV at 0 and 0.00 eV at −1."], "on DD-RSH-CAM": ["Our DFT code then relaxed the perfect cell and two of the defect's structures in DD-RSH-CAM, on the same lattice but without dispersion forces. The perfect cell's atoms hardly moved. The valence-band top is the perfect cell's highest level, moved by DD-RSH-CAM's step from its k-point to the true top, and the gap of 1.8 eV is DD-RSH-CAM's by our DFT code. DD-RSH-CAM's share of exact exchange falls from 100% at short range to 10% at long range, which is the inverse of the crystal's electronic permittivity, and is half way between at 0.4 Å.", "At each structure's end our DFT code searched for a lower electronic state, with the net spin free. The atoms were held in that search, so it can miss a state that is lower only once they have moved. For the states that count it found none more than 0.03 eV lower.", "With r²SCAN+rVV10, VASP also relaxed the states that are stable or nearly so in a larger supercell, of 128 atoms whose images lie 17.4 Å apart, and corrected them likewise. That changed their energies by −0.03 eV at 0. In that cell they and the perfect crystal were last relaxed with four k-points in place of one, which by itself changed their energies by up to 0.01 eV. DD-RSH-CAM wasn't run in that cell, and its energies at those charges are given the same changes. Any other charge takes the change of the nearest one that was repeated.", "The defect is neutral at every Fermi level, with no level found in the gap. No positive state was found to be stable in the gap. No negative state was found to be stable in the gap (though the crossing (0/−1) lies only 0.24 eV inside the conduction band).", "Counting from the valence-band top, the study from r²SCAN+rVV10's energies, in HSE06's gap of 1.8 eV, has no level in the gap.", "The defect's own relaxation in DD-RSH-CAM gained 0.00 eV at 0 and 0.00 eV at −1."]}, "run_times": ["HSE06 single point, with a search for lower states, in our DFT code (54 atoms): 125 s on 8 vCPUs (AMD EPYC).", "HSE06 relaxation, with a search for lower states, in our DFT code (54 atoms): 87 s on 8 vCPUs (AMD EPYC).", "HSE06 band edges of the host in our DFT code (2 atoms): 5 s on 16 vCPUs (AMD EPYC).", "HSE06 relaxation, with a search for lower states, in our DFT code, 2 runs (54 atoms): 13 to 17 s each on one H200.", "DD-RSH-CAM single point, with a search for lower states, in our DFT code (54 atoms): 146 s on 8 vCPUs (AMD EPYC).", "DD-RSH-CAM relaxation, with a search for lower states, in our DFT code (54 atoms): 109 s on 8 vCPUs (AMD EPYC).", "DD-RSH-CAM band edges of the host in our DFT code (2 atoms): 6 s on 16 vCPUs (AMD EPYC).", "DD-RSH-CAM relaxation, with a search for lower states, in our DFT code, 2 runs (54 atoms): 19 to 30 s each on one H200.", "HSE06 single point of a reference in our DFT code, 2 runs (2 atoms): 18 to 28 s each on 8 vCPUs (AMD EPYC).", "r²SCAN+rVV10 single point, with a search for lower states, in our DFT code, 2 runs (54 atoms): 95 s each on 8 vCPUs (Intel Xeon).", "r²SCAN+rVV10 single point of a reference in our DFT code, 2 runs (2 atoms): 8 to 18 s each on 8 vCPUs (Intel Xeon)."]}